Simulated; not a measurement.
{"formula": "Na2MoS4", "space_group": "P2_1/m", "property": "refractive index and optical absorption", "method": {"name": "r²SCAN+rVV10 by independent particles, moved to HSE06's gap, without excitons, local fields, phonons or spin–orbit coupling", "program": "dft", "known_error": "In our tests on 54 crystals with direct gaps over 1.2 eV, it missed the refractive index measured below the gap by 3% on average, while Abbe numbers were about a quarter too high, and absorption near the edge was often only half the measured."}, "notes": ["The onsets share the error of HSE06's gap. In our tests on 150 semiconductors to which it gave 1 to 4 eV, HSE06 missed the measured gap by 0.3 eV on average, and was up to about 1 eV too narrow in ionic ones.", "The remaining notes are on the crystal's structure and ground state.", "The gap in r²SCAN+rVV10 is typically 20 to 30% too narrow, by our tests."], "caution": "Some of these results are doubtful; see the notes after them.", "values": {"refractive_index_at_long_wavelengths": 2.5, "electronic_permittivity": 6.26, "refractive_index_at_589_nm": 2.95, "refractive_index_at_589_nm_by_polarisation": {"at 29° from c": 2.92, "at 11° from a": 2.92, "along b": 3.01}, "birefringence_at_long_wavelengths": 0.02, "birefringence_at_589_nm": 0.091, "abbe_number": null, "onset_of_direct_absorption_at_1_per_μm_eV": 2.27, "onset_above_band_gap_eV": 0.32, "onset_of_direct_absorption_at_10_per_μm_eV": 2.53, "direct_absorption_at_589_nm_per_μm": 0.013, "efficiency_of_an_ideal_solar_cell_0.5_μm_thick_by_direct_absorption_percent": 14.5}, "structure": {"cell": {"a": 6.518, "b": 6.845, "c": 7.789, "beta": 107.31}, "sites": [["Na", "2e", 0.2192, 0.25, 0.0495], ["Na", "2e", 0.2531, 0.25, 0.5646], ["Mo", "2e", 0.7747, 0.25, 0.1972], ["S", "2e", 0.5703, 0.25, 0.3749], ["S", "2e", 0.5916, 0.25, 0.9138], ["S", "4f", 0.0078, 0.4972, 0.745]], "relaxed_in": "r²SCAN+rVV10", "starting_structure": "a calculated one from the Alexandria database"}, "ground_state": {"method": "r²SCAN+rVV10", "program": "dft", "energy_above_hull_meV_per_atom": 61, "magnetic_order": "none"}, "notes_on_the_results": {"notes": ["Every transition is moved up by 0.56 eV, which makes the least direct gap 2.06 eV, as in HSE06. The band gap in HSE06 is 1.95 eV, and without phonons nothing is absorbed between the two.", "The transition across r²SCAN+rVV10's least direct gap, at Γ, is forbidden or nearly so: its Kane energy 2|p|²/m is under 0.01 eV. The first transition at that point whose mean Kane energy is 1 eV or more lies 0.26 eV higher.", "Some polarisation reaches 1 per μm at 2.24 eV, and at 2.49 eV all of them do, a spread of 0.25 eV. The first polarisation lies along b and the last at 35° from a, 90° apart.", "Up to 9 eV, the mean ε₂, smoothed by 0.1 eV, has peaks of 8.8 at 3.0 eV, 7.8 at 4.3 eV, 5.4 at 5.4 eV and 5.0 at 6.3 eV.", "Light of 589 nm lies above the direct gap, so the index there is the real part of a complex one, which we haven't tested and which can change fast with the wavelength. The mean index rises by 0.7317 from 656 to 486 nm, for an Abbe number of 2.7, which doesn't count, since the crystal absorbs at or near those wavelengths.", "Sunlight (AM1.5G) offers 15.8 mA/cm² above the band gap of 1.95 eV, of which a film 500 nm thick on a mirror, with no reflection at its front, absorbs 9.6 by direct transitions. With only the radiative loss of a perfect absorber with that gap, a film's efficiency would be 14.5%."]}, "run_times": {"this_property": ["HSE06 single point with band energies (14 atoms, 48 k-points, bands at 4 k-points): 22 s on 16 vCPUs (Intel Xeon).", "r²SCAN+rVV10 single point with independent-particle optics (14 atoms, 48 k-points, 24-point k-mesh for the optics, 128 bands, k·p interpolation between the k-points): 38 s on 4 vCPUs (AMD EPYC).", "r²SCAN+rVV10 single point with independent-particle optics (14 atoms, 48 k-points, 1 k-point for the optics, 35 empty bands): 18 s on 4 vCPUs (AMD EPYC).", "Together these used 9.6 vCPU-minutes."]}}